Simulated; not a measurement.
{"formula": "Ca2NiN2", "space_group": "I4/mmm", "property": "orbital make-up of the electronic states", "method": {"name": "r²SCAN, with Löwdin's projections of the states", "program": "our DFT code", "known_error": "In our tests on 61 crystals, our DFT code and VASP agreed within 0.05 eV on a centre and 1 point on a share nine times in ten, but another choice of orbitals often changes a share by 10 to 60% of itself, and typically moves a centre by 0.1 eV, or by 0.3 for an early metal's d and 0.7 for a metal's p."}, "notes": ["Our DFT code projects the states on free atoms' orbitals, made orthogonal by Löwdin's method, and our own script averages over energy, so counts and shares are approximate.", "A shell's centre is the mean energy of the middle 80% of its filled states, over all its element's atoms, and its marks are the means around their 10% and 90% points. Its count includes its share of the bonds, so a formally empty shell has one too.", "What a shell has below the lowest energy that is counted, as in the 2s bands of N, O and F, is left out, so its count can be short.", "Energies are from the valence-band top, and states are counted down to −12 eV. A shell may have gaps between its marks, so its centre is a mean and needn't be a level. Weight in a distant band can pull a mark far out, and the centre too.", "The shares of the highest filled and the lowest empty state are means over any states that are degenerate with them. Those within 0.3 eV can differ, since a flatter band nearby can outweigh that state.", "The rest of the states lies in shells that aren't named, such as most elements' outer s, or in no orbital, as between the atoms. Most metals' empty p shells aren't projected on, so their neighbours' counts and shares take in part of that weight.", "The empty d shell of Ca is projected on for the shares, and not for the counts.", "The d shell of Ca is wide enough to take in part of the neighbours' states, so its weight in the filled states can be too high.", "The remaining notes are on the crystal's structure and ground state.", "r²SCAN can choose the wrong magnetic order, or give one to a crystal that really has none."], "caution": "The crystal's structure or ground state is in some doubt; see the notes after the results.", "values": {"filled_shells": {"Ni 3d": {"electrons_per_atom": 8.4, "centre_eV": -2.37, "lower_mark_eV": -4.5, "upper_mark_eV": -0.9}, "N 2p": {"electrons_per_atom": 4.6, "centre_eV": -2.15, "lower_mark_eV": -4.3, "upper_mark_eV": -0.7}}, "shares_within_0.3_eV_of_the_valence_band_top_percent": {"N 2p": 63, "Ni 3d": 27, "Ca 3d": 6, "the rest": 4}, "shares_within_0.3_eV_of_the_conduction_band_bottom_percent": {"Ni 3d": 52, "N 2p": 31, "Ca 3d": 14, "the rest": 3}, "shares_of_the_highest_filled_state_percent": {"N 2p": 71, "Ni 3d": 25, "Ca 3d": 1, "the rest": 2}, "shares_of_the_lowest_empty_state_percent": {"Ni 3d": 57, "N 2p": 27, "Ca 3d": 11, "the rest": 5}}, "structure": {"cell": {"a": 3.558, "c": 12.084}, "sites": [["Ca", "4e", 0, 0, 0.3473], ["Ni", "2a", 0, 0, 0], ["N", "4e", 0, 0, 0.1444]], "relaxed_in": "r²SCAN", "starting_structure": "a measured one from the Crystallography Open Database"}, "ground_state": {"method": "r²SCAN", "program": "our DFT code", "energy_above_hull_meV_per_atom": 0, "magnetic_order": "antiferromagnetic"}, "notes_on_the_results": {"notes": ["The remaining notes are on the crystal's structure and ground state.", "Without a U, the gap in r²SCAN of a compound with moments on an open d shell can be several times too narrow."]}, "run_times": {"this_property": ["Our DFT code, r²SCAN single point with density of states, 2 runs (10 atoms, 294 k-points, 1,584-point k-mesh for the density of states, spin-polarised): 11 s each on 16 vCPUs (AMD EPYC).", "Of these, the runs added for the analysis of the shells used 2.9 vCPU-minutes.", "Of these, the runs added for the analysis of the band edges used 2.9 vCPU-minutes."]}}